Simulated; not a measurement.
{"formula": "Y5Bi4S", "space_group": "I4/m", "property": "relaxed structure and formation energy", "method": {"name": "r²SCAN+rVV10", "program": "our DFT code"}, "notes": ["A learned potential took the relaxation's first steps, and DFT finished it. No distortion of lower symmetry was looked for, except any that an order of spins or orbitals brings, so the crystal may be unstable against one.", "The values with spin–orbit coupling rest on a further run, with no atom moved. All the others leave it out. In our tests on six compounds, our DFT code and VASP differed by 0.01 eV per atom on average in the coupling's effect on the formation energy.", "The hull is built from a list of measured and predicted phases of these elements, in the same method. Most of those were relaxed by a learned potential and then loosely by DFT, which in a few left the potential's cell as it was.", "In our tests the cohesive energies of 22 transition metals missed by 0.4 eV per atom on average, and a compound carries its elements' errors in proportion.", "Without spin–orbit coupling, which lowers free atoms of Tl, Pb, Bi and Po, the cohesive energy is too high.", "The states at the Fermi level are averaged over about 0.1 eV.", "A label such as Y1 counts that element's sites, in the structure's order.", "The formation energy is relative to hcp Y (ferromagnetic in r²SCAN+rVV10, unlike the real metal; the moments lower that metal by about 40 meV per Y atom), rhombohedral Bi and orthorhombic S₈.", "Our list of phases has no other structure of this formula, so none was compared."], "structure": {"cell": {"a": 9.703, "c": 6.187}, "sites": [["Y", "2a", 0, 0, 0], ["Y", "8h", 0.2165, 0.4017, 0], ["Bi", "8h", 0.0937, 0.6975, 0], ["S", "2b", 0, 0, 0.5]], "relaxed_in": "r²SCAN+rVV10", "before_relaxation": {"source": "a calculated one from the Alexandria database", "space_group": "I4", "cell": {"a": 9.768, "c": 6.243}, "sites": [["Y", "2a", 0, 0, 0], ["Y", "8c", 0.0991, 0.2804, 0.4861], ["Bi", "8c", 0.092, 0.3039, 0.9861], ["S", "2a", 0, 0, 0.4797]]}}, "values": {"formation_energy_eV_per_atom": -1.321, "energy_above_hull_meV_per_atom": 54, "cohesive_energy_eV_per_atom": 4.82, "band_gap_eV": 0.0, "states_at_fermi_level_per_eV_per_atom": 0.24, "unenhanced_sommerfeld_coefficient_mJ_per_K2_per_mol_of_atoms": 0.56, "density_g_per_cm3": 7.48, "volume_Å3_per_atom": 29.13, "magnetic_order": "none", "formation_energy_with_spin_orbit_eV_per_atom": -1.303, "band_gap_with_spin_orbit_eV": 0.0, "states_at_fermi_level_with_spin_orbit_per_eV_per_atom": 0.25, "dimensions_of_bonding": 3, "is_polar": false, "nearest_neighbours_Å": {"Y–S": 2.91, "Y–Bi": 3.07}, "neighbours": {"Y1": "4 Bi at 3.07 Å and 2 S at 3.09 Å", "Y2": "1 S at 2.91 Å and 5 Bi (3 at 3.10, 1 at 3.11 and 1 at 3.16 Å)", "Bi": "6 Y at 3.07 to 3.16 Å [octahedron, angles 83 to 95°]", "S": "6 Y (4 at 2.91 and 2 at 3.09 Å) [SY₆ octahedron]"}, "lowest_mixture_of_other_formulas": [{"formula": "YBi", "space_group": "Fm-3m", "share_of_atoms": 0.8, "formation_energy_eV_per_atom": -1.141, "structure_is_from": "the Materials Project"}, {"formula": "YS", "space_group": "Fm-3m", "share_of_atoms": 0.2, "formation_energy_eV_per_atom": -2.308, "structure_is_from": "the Materials Project"}], "energy_above_that_mixture_meV_per_atom": 54}, "notes_on_the_results": {"notes": ["The crystal's relaxation began in space group I4 with 10 atoms in the primitive cell, and ended within 0.03 Å of the higher symmetry of space group I4/m.", "No lower state came from starting with parallel spins."], "on_the_method": {"known_error": "On compounds with a large volume per atom in our tests, it missed measured formation enthalpies by 0.06 eV per atom and volumes by 1.7% on average. Its competing phases and elements may have used any of our builds. Put on one zero, their energies agreed within 0.13 meV per atom in nine of ten, but about one magnetic run in fifty ended in another state."}}, "run_times": {"relaxation_and_ground_state": ["The learned potential PET-MAD, first guess at the structure, which DFT may not use (10 atoms): 18 s on 4 vCPUs (AMD EPYC).", "Our DFT code, r²SCAN+rVV10 single point, 2 runs (10 atoms): 11 s (32 k-points, spin-polarised) and 15 s (108 k-points, light settings) on 4 vCPUs (AMD EPYC).", "Our DFT code, r²SCAN+rVV10 single point, 2 runs (10 atoms, 108 k-points, spin-polarised, light settings): 7 to 8 s each on 16 vCPUs (AMD EPYC).", "Our DFT code, r²SCAN+rVV10 relaxation, 2 runs (10 atoms): 13 s (320 k-points, 3 steps) and 16 s (160 k-points, 6 steps) on 16 vCPUs (AMD EPYC).", "Our DFT code, r²SCAN+rVV10 single point with band energies (10 atoms, 160 k-points, bands at 112 k-points): 14 s on 16 vCPUs (AMD EPYC).", "Our DFT code, r²SCAN+rVV10 single point with density of states (10 atoms, 81 k-points, 648-point k-mesh for the density of states): 13 s on 16 vCPUs (AMD EPYC).", "Our DFT code, r²SCAN+rVV10+SOC single point with density of states (10 atoms, 81 k-points, 648-point k-mesh for the density of states): 32 s on 16 vCPUs (AMD EPYC).", "Together these used 30 vCPU-minutes."]}}